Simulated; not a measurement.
{"compound": "Sr(C14H23)2(thf)", "formula": "C32H54OSr", "g_per_mol": 542.4, "ligands_with_charges_guessed_from_their_bond_lengths": {"C14H23": "CC(C)c1cc(C(C)C)c(C(C)C)[cH-]1, bound by 5 C", "thf": "C1CCOC1, bound by 1 O"}, "crystal": "The start is a measured structure (at 293 K, Burkey and Hanusa, 1996, doi:10.1107/S0108270196007330; COD 2005496). As it's used here, it's in C2/c and is made of molecules, with 2 C32H54OSr in a primitive cell.", "method": "Plane-wave PAW DFT in VASP 6.6.1, at 520 eV, without spin–orbit coupling. rev-vdW-DF2 relaxed the crystal, with its cell and in its starting symmetry unless a mode at Γ proved clearly unstable, and the free molecule. r²SCAN-D4, r²SCAN+rVV10 and, in all but the dearest crystals, PBE0-D4 are single points on those structures. The compound is taken to stay this crystal and to evaporate whole: melting, other crystal forms, the loss of a ligand and decomposition weren't calculated, so a value doesn't show that it can be sublimed. Each molecule is in a cube that keeps it over 9 Å from its images, with a dipole correction. The crystal's k-mesh is 2×2×1 for its energies, in a primitive cell of 9.2×9.2×18.7 Å, and repeats over at least 10.5 Å for its relaxation. PBE0's exact exchange is cut off at 7 Å in both phases. No larger or smaller molecule was tried in the vapour. Every method shares rev-vdW-DF2's harmonic vibrations. The crystal has no thermal expansion or disorder, which overstates the entropy of sublimation and the pressure. The gas is ideal, with one conformer and any mirror image. Above its melting point the real pressure is the liquid's, which is lower. The vibrations come from finite differences, of 0.007 Å in the gas and 0.007 Å in the crystal, in a cell of 352 atoms at one k-point, with Phonopy and no dipole–dipole correction. Imaginary modes count as real, and none as under 8 cm⁻¹. By our own approximation, each group that can turn has a weak further spring, so that its entropy tends to a free rotor's and doesn't grow without limit.", "known_errors": ["In a check against measurements, rev-vdW-DF2 met our marks for enthalpies and temperatures, but missed our mark for changes between like compounds. They're mostly halides, carbonyls, cyclopentadienyls and β-diketonates, with no amide or alkoxide. Some vibrations, single points and gases' shapes were redone after its first scores.", "On 69 measured crystals the enthalpy's mean error was 13% in rev-vdW-DF2, 13% in r²SCAN-D4, 19% in r²SCAN+rVV10 and 11% in PBE0-D4, with biases of +8%, +3%, +17% and +3%. Part of that is the measurements', as two of one compound differ by 13% on average, in the 39 that have several. In rev-vdW-DF2 the change between 92 like pairs was off by 14 kJ/mol (81% of its mean size), with the right sign in 40 of the 53 changes of 10 kJ/mol or more.", "On 29, the kelvins at which a measured pressure is reached were off by 8%, 12%, 8% and 12%, in that order of methods, and the pressures by a mean 1.0, 1.6, 1.0 and 1.7 powers of ten. For the 16 metal-organics, hypothetical packings included, log10 of the calculated pressure over the measured one averaged +1.2, +1.9, +0.1 and +2.4, and 9 M(acac)3's entropies of sublimation were 12 to 20% too high, which r²SCAN+rVV10's high enthalpies offset.", "Hypothetical packings were off by 24% in 25 enthalpies and 15% in 6 temperatures, in rev-vdW-DF2. The worst temperature, ZrBr4's, was off by -44%.", "A second DFT program, our DFT code, repeated 44 early crystals' static energies on the same structures. It differed by a mean 1.5% in r²SCAN+rVV10, but was always lower in rev-vdW-DF2: by 4 to 7% for compounds with carbon, and by up to 18% for halides.", "In small crystals, 680 eV (six tested) or finer grids (five) moved the static energies by 0.6% at most. Another 3 Å on the least vacuum and the mesh's least repeat (eleven) moved them by up to 0.3%, or 2% in SbI3. A larger cell for the vibrations moved six crystals' entropies by up to 1.6%, and their lowest optical modes by up to 7%, but in 39 whose first cell had forces of over 0.04 eV/Å it moved the entropy by up to 6%, and in 17 of those a low mode by 10 to 58%. ", "For a random 30 early molecules of over 35 atoms, a longer search of the gas's shapes, from another seed, gained at most 0.6 kJ/mol (0.3% of the static energy). "], "spin": {"net_unpaired_electrons": "0", "about": "No other spin of the crystal's own molecule was calculated."}, "sublimation": [{"change": "Sr(C14H23)2(thf), crystal → Sr(C14H23)2(thf), gas", "static_energy_kJ_per_mol": {"rev-vdW-DF2": 183.4, "r²SCAN-D4": 158.5, "r²SCAN+rVV10": 187.3, "PBE0-D4": 150.8, "range": "36.5 kJ/mol, 21% of their mean size"}, "enthalpy_at_298_K_kJ_per_mol": {"rev-vdW-DF2": 178.5, "r²SCAN-D4": 153.6, "r²SCAN+rVV10": 182.4, "PBE0-D4": 145.9, "range": "36.5 kJ/mol, 22% of their mean size"}, "entropy_at_298_K_and_1_bar_J_per_mol_K": 286, "zero_point_change_kJ_per_mol": -5.8}], "vapour_pressure_over_the_crystal": {"°C": [25, 200, 250, 300], "log10_Pa": {"r²SCAN-D4": [-7.0, 2.9, 4.5, 5.8], "r²SCAN+rVV10": [-12.0, -0.3, 1.6, 3.2], "PBE0-D4": [-5.7, 3.7, 5.2, 6.5]}, "K_at_which_it_is_133_Pa_(1_Torr)": {"rev-vdW-DF2": 527, "r²SCAN-D4": 452, "r²SCAN+rVV10": 539, "PBE0-D4": 430, "range": "109 K, 22% of their mean size"}}, "parts_of_the_first_static_energy_kJ_per_mol": {"parting_the_rigid_molecules_in_rev-vdW-DF2": 191.5, "their_relaxing_in_the_gas_in_rev-vdW-DF2": -8.1, "the_D4_term_of_r²SCAN-D4": 103.6, "the_D4_term_of_PBE0-D4": 163.1}, "in_rev-vdW-DF2": {"mean_bonds_Å": {"measured": {"Sr–O": 2.571, "Sr–C": 2.838}, "relaxed_crystal": {"Sr–O": 2.57, "Sr–C": 2.837}, "gas": {"Sr–O": 2.589, "Sr–C": 2.82}}, "crystal": {"density_g_per_cm3": 1.202, "short_contacts_between_molecules_Å": {"H···H": 2.11, "C···H": 2.86, "C···C": 3.72}, "lowest_optical_modes_at_Γ_cm-1": "17i 7 23 29 32 34 43 43 43 50 50 51", "space_group": "C2/c", "hall_symbol": "-C 2yc", "cell_Å_and_degrees": [13.556, 12.398, 18.665, 90.0, 107.178, 90.0], "fractional_sites": "Sr 0.0000 0.1274 0.2500; O 0.0000 0.9201 0.2500; C 0.6742 0.6443 0.4147; C 0.8544 0.6757 0.4079; C 0.9981 0.4097 0.1165; C 0.1465 0.3628 0.0666; C 0.5881 0.4686 0.0993; C 0.7510 0.5577 0.0909; C 0.0886 0.8521 0.2873; C 0.0473 0.7374 0.2849; C 0.7414 0.7109 0.3773; C 0.0649 0.3181 0.1011; C 0.6437 0.5769 0.1006; C 0.1455 0.2885 0.2456; C 0.7048 0.6154 0.2458; C 0.2016 0.2054 0.2926; C 0.1144 0.2512 0.1699; C 0.6513 0.6436 0.1700; H 0.6753 0.5579 0.4001; H 0.7025 0.6500 0.4764; H 0.0932 0.1728 0.3984; H 0.8648 0.5927 0.3905; H 0.9048 0.7288 0.3869; H 0.8806 0.6782 0.4697; H 0.0442 0.4655 0.1596; H 0.9634 0.4574 0.0654; H 0.9353 0.3783 0.1368; H 0.1935 0.2975 0.0533; H 0.1102 0.4079 0.0145; H 0.1992 0.4180 0.1064; H 0.0089 0.9797 0.1030; H 0.5823 0.4239 0.0471; H 0.6306 0.4174 0.1467; H 0.7998 0.5113 0.1387; H 0.7459 0.5123 0.0392; H 0.7906 0.6345 0.0884; H 0.6471 0.3591 0.2570; H 0.6218 0.3829 0.3448; H 0.1061 0.6782 0.2812; H 0.0242 0.7199 0.3356; H 0.2360 0.2962 0.3933; H 0.0139 0.2651 0.0580; H 0.0981 0.1237 0.0514; H 0.1302 0.3683 0.2646; H 0.7431 0.5383 0.2643"}, "gas": {"Sr(C14H23)2(thf)": {"search": "The learned potential OrbMol-v2 relaxed 56 shaken starts, with any groups turned, and no other isomer tried. DFT relaxed the shape that it has in the crystal's start, and the potential's lowest. The first ended lower, by 2.4 kJ/mol.", "ligand_atoms_at_bonding_distance": "Sr has 10 C and 1 O", "dipole_D": 6.26, "symmetry_within_0.3_Å": {"symmetry_number": 2, "is_chiral": true}, "lowest_modes_cm-1": "19 25 27 32 35 43 48 51 55 57 59 66", "structure_Å": "Sr -0.020 -0.003 -0.002; O -2.577 -0.330 -0.247; C -0.439 2.949 1.524; C -0.427 2.716 4.033; C 0.605 -2.928 -1.508; C 1.027 -2.639 -3.975; C 3.614 -1.889 1.058; C 3.030 -2.715 3.364; C -1.868 -2.975 1.838; C -0.980 -2.958 4.193; C 3.159 2.757 -0.408; C 2.830 3.466 -2.802; C -2.174 2.458 -2.226; C -0.885 2.719 -4.373; C -3.591 0.319 0.574; C -3.225 -1.193 -1.228; C -4.913 0.074 -0.143; C -4.676 -1.302 -0.777; C 0.296 2.341 2.733; C 1.378 -2.127 -2.573; C 2.469 -2.300 1.991; C -0.620 -2.765 2.710; C 2.144 2.891 -1.549; C -0.773 2.587 -2.844; C 1.668 0.182 2.219; C -0.531 -0.151 2.746; C 2.045 0.294 -1.862; C -0.028 0.079 -2.800; C 0.472 0.846 2.593; C 1.145 -0.639 -2.438; C 1.421 -1.222 2.153; C 0.050 -1.429 2.486; C 1.447 1.589 -1.877; C 0.156 1.455 -2.467; H -1.458 2.528 1.442; H -0.547 4.043 1.613; H 0.101 2.766 0.575; H -1.451 2.307 4.042; H 0.102 2.307 4.906; H -0.501 3.810 4.149; H -0.484 -2.776 -1.629; H 0.792 -4.012 -1.589; H 0.895 -2.639 -0.480; H -0.046 -2.499 -4.185; H 1.591 -2.090 -4.744; H 1.252 -3.714 -4.076; H 4.150 -1.011 1.455; H 4.346 -2.706 0.954; H 3.245 -1.627 0.055; H 2.227 -3.060 4.034; H 3.771 -3.526 3.266; H 3.521 -1.855 3.847; H -1.621 -2.922 0.764; H -2.326 -3.960 2.028; H -2.627 -2.205 2.051; H -1.731 -2.213 4.506; H -1.397 -3.962 4.379; H -0.096 -2.823 4.834; H 3.962 2.051 -0.677; H 3.631 3.728 -0.188; H 2.686 2.387 0.514; H 2.107 3.615 -3.618; H 3.313 4.434 -2.586; H 3.601 2.767 -3.164; H -2.126 2.442 -1.124; H -2.820 3.301 -2.522; H -2.663 1.527 -2.559; H -1.353 1.818 -4.802; H -1.497 3.591 -4.656; H 0.108 2.825 -4.833; H -3.572 -0.140 1.577; H -3.329 1.385 0.662; H -3.134 -0.719 -2.221; H -2.693 -2.156 -1.239; H -5.769 0.094 0.545; H -5.074 0.835 -0.923; H -5.355 -1.519 -1.613; H -4.785 -2.098 -0.023; H 1.307 2.789 2.763; H 2.456 -2.306 -2.401; H 1.989 -3.196 1.550; H 0.103 -3.556 2.438; H 1.382 3.628 -1.227; H -0.334 3.527 -2.460; H 2.629 0.669 2.051; H -1.559 0.023 3.071; H 3.049 0.058 -1.506; H -0.901 -0.338 -3.307"}}}, "run_times": ["r²SCAN single point on a molecule, to choose its spin, in VASP (88 atoms): 90 s on 32 vCPUs (AMD EPYC).", "rev-vdW-DF2 relaxation of a crystal and its cell in VASP (176 atoms): 2,824 s on 16 vCPUs (AMD EPYC).", "rev-vdW-DF2 force constants of a crystal by finite differences in VASP, 19 runs (352 atoms): 2,079 to 4,573 s each on 32 vCPUs (AMD EPYC, Intel Xeon).", "phonons and free energies from the force constants, in Phonopy (176 atoms): 6 s on 4 vCPUs (AMD EPYC).", "single points on a crystal, up to r²SCAN+rVV10, in VASP (176 atoms): 1,157 s on 16 vCPUs (AMD EPYC).", "single points on a crystal, up to PBE0, in VASP (176 atoms): 7,170 s on 16 vCPUs (AMD EPYC).", "rev-vdW-DF2 single point on a molecule in its crystal's shape, in VASP (88 atoms): 156 s on 32 vCPUs (AMD EPYC).", "a search of a molecule's shapes, with the learned potential OrbMol-v2 (88 atoms): 1,167 s on 8 vCPUs (AMD EPYC).", "rev-vdW-DF2 relaxation of a molecule in VASP, 2 runs (88 atoms): 1,102 to 2,546 s each on 32 vCPUs (AMD EPYC, Intel Xeon).", "rev-vdW-DF2 force constants of a molecule by finite differences in VASP, 13 runs (88 atoms): 1,143 to 2,356 s each on 32 vCPUs (AMD EPYC, Intel Xeon).", "single points on a molecule, up to r²SCAN+rVV10, in VASP (88 atoms): 685 s on 32 vCPUs (AMD EPYC).", "single points on a molecule, up to PBE0, in VASP (88 atoms): 419 s on 32 vCPUs (AMD EPYC)."]}